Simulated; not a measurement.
{"step": "cyclo[C(CCH2)CCCHCH]* → CH2CC(C)CHCHC*", "face": "NiSi(111)", "about": "Part of a network of reactions for the thermal atomic layer deposition of NiSi on itself. The slab was cut from the crystal at rev-vdW-DF2's lattice (a = 5.156, b = 3.364, c = 5.600 Å), and is 8.2 Å thick, with its lowest 57% of atoms held and Ni and Si outermost. In rev-vdW-DF2 it had the lowest surface energy, by only 1 to 3%, of 39 endings of 9 low-index faces that aren't polar, each in its smallest cell, at chemical potentials midway between those of the film's equilibria with its two neighbouring solids. In rev-vdW-DF2's tests of this slab with Cl, CO and an adatom, a finer k-mesh than the energies' moved an energy of adsorption by up to 0.01 eV (0.8%), a wider cell (where the site was the same) by 0.009 eV (0.7%), and more held layers by 0.03 eV (2.3%), where the percentages are of those energies' mean size.", "method": "Plane-wave PAW DFT in our DFT code. rev-vdW-DF2 made the structures and vibrations, from starts that learned potentials proposed, and r²SCAN+rVV10, optB88-vdW and RPBE are single points on those structures. optB88-vdW is close kin to rev-vdW-DF2, so their agreement shows little, and RPBE has no dispersion, so it binds large fragments too weakly. A star marks what is adsorbed. Each fragment is alone in its cell on a clean face, where a film that grows is crowded and rough. Energies are electronic, with no zero-point energy unless they say so. The slab is Ni42Si48, with its lowest 51 atoms held, in a cell of 1.16 nm² by 25 Å, with a dipole correction. Its k-mesh is 2×2 shifted for structures and 3×3 shifted for energies, which are extrapolated from a Gaussian smearing of 0.2 eV. Each energy had a search for lower electronic states. rev-vdW-DF2's also tested for a magnet, and the other methods have spin only where it found one. Wavenumbers are with the slab held still, so by the reduced mass the stretch of a bond to one of its atoms is too low, by up to about half where that atom is much the lighter. Reactants and products are each at their lowest found, and apart, from runs that aren't among those timed here. Atoms count as bonded within 1.22 times the sum of their covalent radii plus 0.1 Å, and hollows of different stacking aren't told apart.", "search": "The learned potential PET-MAD began 18 scans and 40 guesses with the bonds half made, and refined the lowest, which it also tried at 24 other places. Another learned potential climbed from 32 copies of the lowest tops. DFT tried 4 of the lowest paths, and a lower one may exist. Moves between sites and conformers are taken to be faster than the step. One calculator jumped between all these structures, which is the likely cause of any warning on its trajectory's energy.", "known_errors": ["Against 15 barriers of small molecules on Ru, Rh, Ir and NiAl, derived from measurements (three are those of functionals that match molecular beams, one of them RPBE), the mean absolute error was 0.41 eV (46% of the mean size) in rev-vdW-DF2, 0.50 (55%) in r²SCAN+rVV10, 0.35 (39%) in optB88-vdW and 0.16 (18%) in RPBE. On average rev-vdW-DF2 put the 7 from the gas 0.56 eV (77%) too low, the 5 splittings on the surface 0.29 eV (31%) too low and the 3 recombinations 0.28 eV (22%) too high. In rev-vdW-DF2, 29 differences between them of over 0.2 eV (0.87 on average) were 58% off, and 86% had the right sign. So rev-vdW-DF2 missed our pass mark (0.2 eV and 25%, with differences under 50% off and 85% right in sign). RPBE met it. Trends between faces are barely tested. No measured case had a halogen, a precursor or a large ligand, or was on Mo or a silicide.", "A random 162 steps were searched again on PET-MAD alone, about three times as hard and from another seed. In rev-vdW-DF2 its top was over 0.1 eV lower (about 14% of a typical barrier) in 24, and that much higher in 11. Only 10 of the lower ones were converged saddles that lead to the products, and those were at most 0.5 eV lower.", "As a test of the program alone, VASP made r²SCAN+rVV10 single points on the same structures for 1099 steps of smaller fragments without spin. Its barriers differed from our DFT code's by a mean 0.004 eV (0.6% of their mean size), and by at most 0.03."], "outcome": "The top is a saddle that was converged on DFT's forces, with a negative curvature along its mode. DFT relaxations from its two sides gave the structures before and after it. Those could stop at 0.05 eV/Å, so either may be a shelf and no true minimum.", "top_above_the_reactants_eV": {"rev-vdW-DF2": 2.07, "r²SCAN+rVV10": 2.14, "optB88-vdW": 2.03, "RPBE": 2.19, "range": "0.16 eV, 8% of their mean size (0.11 eV without RPBE)"}, "reaction_energy_eV": {"rev-vdW-DF2": 1.13, "r²SCAN+rVV10": 1.13, "optB88-vdW": 1.12, "RPBE": 1.26, "range": "0.14 eV, 12% of their mean size (0.01 eV without RPBE)", "signs": "agree"}, "rates": {"about": "By transition-state theory, at kT/h over the highest in free energy of the top and the two sides, with no tunnelling, diffusion or count of equivalent paths. Where two fragments meet, a constant is per site, and is to be multiplied by both coverages. The adsorbate's atoms vibrate harmonically on a rigid slab, with imaginary modes and those under 50 cm⁻¹ raised to that, which understates the entropy of what is loosely bound.", "°C": [200, 300, 400], "forward": {"rev-vdW-DF2_zero_point_change_to_the_top_eV": -0.07, "rev-vdW-DF2_prefactor_over_the_top_at_300_°C_per_s": "2.0e+12", "log10_rate_constant_per_s": {"rev-vdW-DF2": [-9.0, -5.3, -2.6], "r²SCAN+rVV10": [-9.8, -5.9, -3.2], "optB88-vdW": [-8.6, -4.9, -2.4], "RPBE": [-10.3, -6.3, -3.5], "range": [1.7, 1.4, 1.1], "range_without_RPBE": [1.2, 1.0, 0.8]}}, "backward": {"rev-vdW-DF2_zero_point_change_to_the_top_eV": -0.01, "rev-vdW-DF2_prefactor_over_the_top_at_300_°C_per_s": "1.4e+12", "log10_rate_constant_per_s": {"rev-vdW-DF2": [2.3, 4.0, 5.2], "r²SCAN+rVV10": [1.5, 3.3, 4.6], "optB88-vdW": [2.5, 4.1, 5.3], "RPBE": [2.4, 4.1, 5.3], "range": [1.0, 0.8, 0.7], "range_without_RPBE": [1.0, 0.8, 0.7]}}}, "in_rev-vdW-DF2": {"apart": {"cyclo[C(CCH2)CCCHCH]*": "C to 1 Si; C to 1 Ni and 1 Si; C to 2 Si", "CH2CC(C)CHCHC*": "C to 1 Ni and 3 Si; C to 1 Ni and 2 Si; C to 1 Si"}, "along_the_path": {"before": {"eV_against_the_top_on_the_structures_mesh": -0.97, "parting_C6–C7_Å": 1.49, "bonded": "C to 1 Si (×2); C to 1 Ni and 1 Si (×2)"}, "top": {"eV_against_the_top_on_the_structures_mesh": 0.0, "parting_C6–C7_Å": 2.04, "bonded": "C to 1 Si (×2); C to 1 Ni and 2 Si; C to 2 Ni and 1 Si"}, "after": {"eV_against_the_top_on_the_structures_mesh": -0.12, "parting_C6–C7_Å": 2.47, "bonded": "C to 1 Si (×2); C to 1 Ni and 2 Si; C to 2 Ni and 1 Si"}}, "at_the_top": {"bonds_to_the_slab_Å": {"C1–Si(s)": [2.0], "C4–Si(s)": [1.89], "C6–Si(s)": [1.9, 1.98], "C6–Ni(s)": [1.99], "C7–Si(s)": [1.84], "C7–Ni(s)": [2.0, 2.28]}, "own_bonds_Å": {"C1–C4": 1.5, "C4–C5": 1.41, "C5–C6": 1.49, "C7–C8": 1.42, "C5–C10": 1.42, "C8–C10": 1.38}, "bader_charge_e": -3.4, "bader_charges_e": {"C1": -0.54, "C4": -0.7, "C5": -0.02, "C6": -1.3, "C7": -0.98, "C8": -0.01, "C10": -0.02}, "work_function_eV": {"clean": 4.92, "with_it": 4.42}, "d_band_centre_of_the_bonded_atoms_when_clean_eV": -1.96, "largest_move_of_a_slab_atom_Å": 1.02, "wavenumbers_cm-1": "152i 129 192 234 282 304 326 339 427 472 530 614 664 680 723 757 789 883 908 1006 1041 1083 1098 1166 1219 1309 1382 1411 1430 2944 3001 3066 3108", "structure_Å": "C1 0.00 0.00 1.84; H2 -0.72 -0.52 2.49; H3 0.99 0.02 2.32; C4 -0.49 1.32 1.35; C5 -1.80 1.79 1.61; C6 -2.48 2.48 0.48; C7 -4.36 1.91 1.04; C8 -4.00 1.38 2.31; H9 -4.78 0.96 2.96; C10 -2.66 1.31 2.63; H11 -2.29 0.83 3.53; Si(s) 0.33 -0.97 0.13; Si(s) 0.46 2.01 -0.13; Si(s) -2.49 1.00 -0.72; Ni(s) -4.03 3.70 0.21; Si(s) -1.79 4.14 -0.34; Ni(s) -4.47 -0.03 -0.14; Si(s) -5.94 2.15 0.14"}}, "notes_on_the_results": {"doubts": ["The top moves an atom of the slab by 1.02 Å, so it doesn't simply lie on the face as that was cut."]}, "run_times": ["a search for a fragment's poses with the learned potential PET-MAD (101 atoms): 885 s on 16 vCPUs (AMD EPYC).", "a search for a step's saddles with the learned potential PET-MAD (101 atoms): 852 s on 16 vCPUs (AMD EPYC).", "rev-vdW-DF2 search for a saddle and its ends in our DFT code, with the learned potential PET-MAD choosing the steps, 2 runs (101 atoms): 577 to 927 s each on 16 vCPUs (AMD EPYC).", "rev-vdW-DF2 relaxation of a slab in our DFT code (90 atoms): 40 s on 16 vCPUs (AMD EPYC).", "rev-vdW-DF2 single point on a slab in our DFT code, with a search for lower electronic states, 3 runs (90 to 101 atoms): 27 to 404 s each on 16 vCPUs (AMD EPYC).", "r²SCAN+rVV10 single point on a slab in our DFT code, with a search for lower electronic states, 2 runs (90 to 101 atoms): 126 to 234 s each on 16 vCPUs (AMD EPYC).", "optB88-vdW single point on a slab in our DFT code, with a search for lower electronic states, 2 runs (90 to 101 atoms): 44 to 85 s each on 16 vCPUs (AMD EPYC).", "RPBE single point on a slab in our DFT code, with a search for lower electronic states, 2 runs (90 to 101 atoms): 29 to 68 s each on 16 vCPUs (AMD EPYC).", "searches for saddles and their ends with a learned potential, and not DFT (101 atoms): 36 s on one shared H100.", "rev-vdW-DF2 force constants of an adsorbate by finite differences in our DFT code, 2 runs (101 atoms): 658 to 974 s each on 16 vCPUs (AMD EPYC)."]}